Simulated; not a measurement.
{"formula": "YOF", "space_group": "F-43m", "property": "surface energy and band edges", "of": {"face": "(1 1 0)", "termination": "YOF, with YOF at 1.90 Å beneath it as cut"}, "method": {"name": "r²SCAN on a slab, with HSE06 for the band edges that are marked so", "program": "dft", "known_error": "In our tests on ten faces, ionisation energies were on average 0.4 eV off in HSE06 and 0.8 in r²SCAN, and up to 1.1 and 1.7 too low (MgO), and seven faces' affinities 0.3 and 0.4 eV off on average, and up to 0.9 and 1.2; the surface energy is untested."}, "notes": ["The band edges are the crystal's own, and leave out the face's states in the gap.", "The cut breaks 9.8 Y–F (2.33 Å) and 9.8 Y–O (2.33 Å) bonds per nm², for the two new faces together.", "The slab is bare and stoichiometric. A learned potential (PET-OMat) chose its cut and starting positions, from which r²SCAN relaxed it, with its middle held. A reconstruction may have been missed.", "The remaining notes are on the crystal's structure and ground state.", "The gap in r²SCAN is typically 20 to 30% too narrow, by our tests."], "caution": "Some of these results are doubtful; see the notes after them.", "structure": {"cell": {"a": 5.382}, "sites": [["Y", "4a", 0, 0, 0], ["O", "4c", 0.25, 0.25, 0.25], ["F", "4d", 0.75, 0.75, 0.75]], "relaxed_in": "r²SCAN", "starting_structure": "a calculated one from the Materials Project", "slab": {"atoms": 33, "thickness_A": 20.9, "surface_cell": {"a": 3.81, "b": 5.38, "gamma": 90.0}}}, "values": {"surface_energy_J_per_m2": 1.1, "ionisation_energy_eV": 5.85, "electron_affinity_eV": -0.46, "ionisation_energy_hse06_eV": 6.61, "electron_affinity_hse06_eV": -0.92, "gap_at_face_eV": 4.55, "filled_surface_states_above_valence_top_eV": 0.54, "empty_surface_states_below_conduction_bottom_eV": 1.22, "tensile_surface_stress_averaged_over_directions_N_per_m": 1.2, "outer_atoms_move_out_from_slab_middle_A": {"Y": -0.19, "O": -0.2, "F": 0.24}}, "ground_state": {"method": "r²SCAN", "program": "dft", "energy_above_hull_meV_per_atom": 47, "magnetic_order": "none"}, "notes_on_the_results": {"notes": ["The lowest of the face's empty states lies only 0.77 eV under the vacuum level, and so may reach well outside the face.", "The gap is wider than any in our tests, so the band edges may be off by more than in those.", "Another cut of this face gives 1.01 J/m².", "The remaining notes are on the crystal's structure and ground state.", "The crystal lies 47 meV per atom above another structure of this formula, a measured one (COD 2106385) in space group R-3m."]}, "run_times": {"this_property": ["The learned potential PET-OMat, first guess at the structure, which DFT may not use (3 atoms): 8 s on 4 vCPUs (AMD EPYC).", "The learned potential PET-OMat, screening and relaxations of candidate slabs, 5 runs (at most 128 atoms): from 19 s (1 face) to 2.5 min (7 faces) on 16 vCPUs, summing to 6.7 min.", "r²SCAN relaxation in a fixed cell, 6 runs (cell with vacuum): from 11 s (24 atoms, 15 k-points, 6 steps) to 63 s (90 atoms, 6 k-points, 7 steps) on 16 vCPUs (AMD EPYC), summing to 3.0 min.", "r²SCAN single point, 14 runs: from 6 s (3 atoms, 312 k-points) to 39 s (48 atoms, 8 k-points, cell with vacuum) on 4 vCPUs (AMD EPYC), summing to 3.9 min.", "r²SCAN single point, 16 runs: from 12 s (60 atoms, 4 k-points, cell with vacuum) to 5.4 min (84 atoms, 72 k-points, cell with vacuum) on 16 vCPUs (AMD EPYC), summing to 18 min.", "r²SCAN single point with band energies, 3 runs (cell with vacuum): from 26 s (33 atoms, 24 k-points, bands at 33 k-points) to 97 s (90 atoms, 6 k-points, bands at 17 k-points) on 16 vCPUs (AMD EPYC), summing to 3.1 min.", "r²SCAN single point with band energies, 2 runs (3 atoms, bands at 1 k-point): 4 s (5×5×5 k-mesh) and 4 s (6×6×6 k-mesh) on 4 vCPUs (AMD EPYC).", "HSE06 single point with band energies (3 atoms, 5×5×5 k-mesh, bands at 5 k-points): 7 s on 16 vCPUs (AMD EPYC).", "HSE06 single point, 3 runs (cell with vacuum): from 29 s (24 atoms, 12 k-points) to 1.8 min (48 atoms, 8 k-points) on 16 vCPUs (AMD EPYC), summing to 3.3 min.", "Together these used 9.4 vCPU-hours.", "These runs were for 7 cuts of its faces together."]}}